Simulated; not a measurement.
{"formula": "K4Ac3NpS8", "space_group": "R-3m", "property": "magnetic ground state among collinear orders", "method": {"name": "r²SCAN+rVV10", "program": "dft", "known_error": "On compounds of Ce, Yb and the actinides in our tests, it told rightly whether a magnet has a net moment or is an antiferromagnet in 29 of 41, and gave moments to 30 of 43 that have no magnetic order."}, "notes": ["The moments are spins alone, and a site's is that within a sphere whose radius is about 0.4 of its atom's shortest bond.", "The values with spin–orbit coupling rest on a further run, with no atom moved and the spins started along c. All the others leave it out. A small change in an actinide's spin doesn't show that the coupling matters little.", "A partly filled 5f shell has several states in r²SCAN, and a calculation can end in one that is up to 0.1 eV per atom above the lowest, with another gap and another ranking of the magnetic orders.", "The moments on neptunium are the spins alone, without the orbital moment, which opposes the spin and is usually as large or larger. The real moments on neptunium, and their order, may be quite different, or they may vanish.", "r²SCAN puts the filled 5f levels of neptunium too high and the empty ones too low, so the real gap may be much wider than r²SCAN's.", "With spin–orbit coupling a gap in r²SCAN+rVV10 is usually too narrow, so it needn't be nearer the real one than the gap without."], "caution": "Some of these results are doubtful; see the notes after them.", "values": {"magnetic_order": "ferromagnetic", "kind_of_order_is_decided_in_this_method": false, "net_moment_μB_per_formula_unit": 4.0, "magnetisation_T": 0.098, "site_moments_μB": {"Np": 3.69}, "with_spin_orbit": {"sizes_of_spin_moments_μB": {"Np": 3.55}, "net_spin_moment_μB_per_formula_unit": 3.88}, "without_it_on_the_same_k_points": {"sizes_of_spin_moments_μB": {"Np": 3.69}, "net_spin_moment_μB_per_formula_unit": 4.0}, "list_of_orders": null}, "structure": {"cell": {"a": 8.698, "c": 21.83}, "sites": [["K", "3a", 0, 0, 0], ["K", "9e", 0.5, 0, 0], ["Ac", "9d", 0.5, 0, 0.5], ["Np", "3b", 0, 0, 0.5], ["S", "6c", 0, 0, 0.2403], ["S", "18h", 0.1608, 0.8392, 0.5712]], "relaxed_in": "r²SCAN+rVV10", "starting_structure": "a calculated one from the Alexandria database"}, "ground_state": {"method": "r²SCAN+rVV10", "program": "dft", "energy_above_hull_meV_per_atom": 8}, "notes_on_the_results": {"notes": ["The magnetic order is undecided, since the lowest states are too close to rank with confidence. One of them has opposed spins and no net moment, and the values are for another.", "This is the lowest state found from five collinear starts. With the full k-points, and relaxed only where that promised a gain, the best other state lies within 0.1 meV per Np of it. The gap depends on the order: in r²SCAN+rVV10 and on the same k-points, another state, with opposed spins and no net moment, has a gap that is 0.08 eV wider.", "The runs that ranked the magnetic orders may have filled the f orbitals differently, so the energies of the first, rougher runs aren't listed.", "A run with spin–orbit coupling can settle in several states, so it was started both afresh and from the saved density of a run without the coupling. The start from the density gives the values with the coupling, since it ended 70 meV per Np atom below the fresh start, which had a gap of 0.98 eV. These starts can't rule out a still lower state. Each run that read the density was on the DFT code, and its time includes a repeat of the run that saved it."]}}